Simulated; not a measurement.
{"formula": "Ta2FeCo3", "space_group": "R-3m", "property": "Bader charges", "method": {"name": "r²SCAN, with Bader's analysis of the density", "program": "our DFT code", "known_error": "In our tests on over 100 crystals, our DFT code's and VASP's mean charges of an element differed by 0.01 e in the median, and by about 0.3 e at most, in perchlorates, where our DFT code's match a calculation with all the electrons."}, "notes": ["A Bader charge is not an oxidation state: in a salt it's usually smaller, and in an alloy it also counts how the atoms share the space.", "Our own script averages the atoms' charges, and gives any maximum of the density on a bond between two like atoms of a non-metal or metalloid to those atoms.", "Electrons between the atoms, as in an electride, count as an atom's unless the density has a maximum there.", "The values leave out spin–orbit coupling.", "The remaining notes are on the crystal's structure and ground state.", "r²SCAN puts the magnetic metals Cr, Fe and Co too low in energy beside many of their compounds, so one that has been made can seem unstable, most of all where that element is among its competing phases.", "r²SCAN can give a metal moments that are too large, or that the real one lacks, and can choose the wrong order."], "structure": {"cell": {"a": 4.849, "c": 11.543}, "sites": [["Ta", "6c", 0, 0, 0.3742], ["Fe", "3a", 0, 0, 0], ["Co", "9d", 0.5, 0, 0.5]], "relaxed_in": "r²SCAN", "starting_structure": "a calculated one from the Alexandria database"}, "values": {"mean_charges_e": {"Ta": 0.86, "Fe": -0.15, "Co": -0.52}, "mean_basin_volumes_Å3": {"Ta": 14.9, "Fe": 11.7, "Co": 12.3}}, "ground_state": {"method": "r²SCAN", "program": "our DFT code", "energy_above_hull_meV_per_atom": 109, "magnetic_order": "ferromagnetic"}, "run_times": {"this_property": ["Our DFT code, r²SCAN single point with Bader charges (6 atoms, 1,400 k-points, spin-polarised): 2.6 min on 4 vCPUs (AMD EPYC)."]}}